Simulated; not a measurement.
{"formula": "Cs2Mo3O9(SeO3)", "space_group": "P6_3", "property": "electric field gradients and quadrupole couplings", "method": {"name": "r²SCAN", "program": "dft", "known_error": "In our tests on 74 crystals, 83 quadrupole couplings of various elements lay typically 10% from the measured ones, and within 25% four times in five, though small ones can be far off."}, "notes": ["The gradients are for atoms at rest. Vzz is the tensor's principal value of largest size. A coupling is the size of eQVzz/h, for the isotope's tabulated quadrupole moment Q (Stone, IAEA, INDC(NDS)-0833, 2021). A site's number counts its element's sites in the structure's order.", "The remaining notes are on the crystal's structure and ground state.", "The gap in r²SCAN is typically 20 to 30% too narrow, by our tests."], "caution": "Some of these results are doubtful; see the notes after them.", "values": {"sites": {"Cs1": {"Vzz_1e21_V_per_m2": 1.53, "asymmetry": 0.0, "isotope": "133Cs", "quadrupole_coupling_size_MHz": 0.127, "highest_NQR_line_MHz": 0.027}, "Cs2": {"Vzz_1e21_V_per_m2": -2.77, "asymmetry": 0.0, "isotope": "133Cs", "quadrupole_coupling_size_MHz": 0.23, "highest_NQR_line_MHz": 0.049}, "Mo": {"Vzz_1e21_V_per_m2": 7.56, "asymmetry": 0.32, "isotope": "95Mo", "quadrupole_coupling_size_MHz": 4.02, "highest_NQR_line_MHz": 1.18}, "Se": {"Vzz_1e21_V_per_m2": -37.5, "asymmetry": 0.0}, "O1": {"Vzz_1e21_V_per_m2": 3.42, "asymmetry": 0.95, "Vzz_axis": "at 23° to its shortest bond (to Mo)", "isotope": "17O", "quadrupole_coupling_size_MHz": 2.12, "highest_NQR_line_MHz": 0.564}, "O2": {"Vzz_1e21_V_per_m2": 13.9, "asymmetry": 0.18, "Vzz_axis": "towards a neighbouring Se", "isotope": "17O", "quadrupole_coupling_size_MHz": 8.59, "highest_NQR_line_MHz": 2.56}, "O3": {"Vzz_1e21_V_per_m2": -4.07, "asymmetry": 0.39, "Vzz_axis": "at 87° to its shortest bond (to Mo)", "isotope": "17O", "quadrupole_coupling_size_MHz": 2.52, "highest_NQR_line_MHz": 0.735}, "O4": {"Vzz_1e21_V_per_m2": 2.72, "asymmetry": 0.98, "isotope": "17O", "quadrupole_coupling_size_MHz": 1.68, "highest_NQR_line_MHz": 0.446}}}, "structure": {"cell": {"a": 7.328, "c": 12.542}, "sites": [["Cs", "2b", "1/3", "2/3", 0], ["Cs", "2b", "1/3", "2/3", 0.3682], ["Mo", "6c", 0.1353, 0.3389, 0.7019], ["Se", "2a", 0, 0, 0.4245], ["O", "6c", 0.089, 0.5471, 0.745], ["O", "6c", 0.1166, 0.8716, 0.8671], ["O", "6c", 0.1231, 0.2516, 0.1914], ["O", "6c", 0.2, 0.3991, 0.5705]], "relaxed_in": "r²SCAN", "starting_structure": "a calculated one from the Materials Project"}, "ground_state": {"method": "r²SCAN", "program": "dft", "energy_above_hull_meV_per_atom": 0, "magnetic_order": "none"}, "notes_on_the_results": {"notes": ["By Löwdin's projections, O1's p orbital along the axis of Vzz holds 1.54 electrons, and the two across it 1.64 each on average; O2's p orbital along the axis of Vzz holds 1.40 electrons, and the two across it 1.77 each on average; O3's p orbital along the axis of Vzz holds 1.67 electrons, and the two across it 1.57 each on average. These counts move charge from anions to cations, so they compare only between sites with like neighbours, and to about 0.03 electron. In our tests such counts followed large changes of a gradient, but not always those of about 10%.", "Where the asymmetry is near 1, Vzz's sign and axis say little."]}, "run_times": {"this_property": ["r²SCAN single point with electric field gradients (36 atoms, 75 k-points): 14 s on 16 vCPUs (AMD EPYC).", "r²SCAN single point (36 atoms, 75 k-points): 21 s on 16 vCPUs (AMD EPYC).", "Together these used 9.3 vCPU-minutes."]}}